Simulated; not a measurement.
{"formula": "Fe5Co4", "space_group": "I4/mmm", "property": "electric field gradients and quadrupole couplings", "method": {"name": "r²SCAN", "program": "dft", "known_error": "In our tests on 74 crystals, none a known magnet or with a U, 83 quadrupole couplings lay typically 10% from the measured ones, but small ones can be far off, and in four salts with nearly degenerate d orbitals Fe's Mössbauer splittings were mostly 1.6 to 3 times too large."}, "notes": ["The gradients are for atoms at rest. Vzz is the tensor's principal value of largest size. A coupling is the size of eQVzz/h, for the isotope's tabulated quadrupole moment Q (Stone, IAEA, INDC(NDS)-0833, 2021). A site's number counts its element's sites in the structure's order.", "The gradients are those of the magnetic state, whose order, uneven filling of the orbitals or slight distortion can give a site a gradient or an asymmetry that the structure's symmetry forbids. Where it makes a site's atoms differ, the largest is given. An NQR line leaves out the hyperfine field of that order, which would split it.", "The remaining notes are on the crystal's structure and ground state.", "r²SCAN puts the magnetic metals Cr, Fe and Co too low in energy beside many of their compounds, so one that has been made can seem unstable, most of all where that element is among its competing phases.", "r²SCAN can give a metal moments that are too large, or that the real one lacks, and can choose the wrong order."], "caution": "Some of these results are doubtful; see the notes after them.", "values": {"sites": {"Fe1": {"Vzz_1e21_V_per_m2": 0.21, "asymmetry": 0.0}, "Fe2": {"Vzz_1e21_V_per_m2": 0.47, "asymmetry": 0.47}, "Co": {"Vzz_1e21_V_per_m2": 1.04, "asymmetry": 0.81, "Vzz_axis": "at right angles to c", "isotope": "59Co", "quadrupole_coupling_size_MHz": 10.5, "highest_NQR_line_MHz": 2.1}}}, "structure": {"cell": {"a": 8.523, "c": 2.825}, "sites": [["Fe", "2a", 0, 0, 0], ["Fe", "8i", 0.3302, 0, 0], ["Co", "8h", 0.3333, 0.3333, 0]], "relaxed_in": "r²SCAN", "starting_structure": "a calculated one from the Alexandria database"}, "ground_state": {"method": "r²SCAN", "program": "dft", "energy_above_hull_meV_per_atom": 53, "magnetic_order": "ferromagnetic"}, "notes_on_the_results": {"notes": ["By Löwdin's projections, Co's d orbitals hold 7.75 electrons, and dxy + dx²−y² − (dxz + dyz)/2 − dz² is +0.04, with z along the axis of Vzz. These counts move charge from anions to cations, so they compare only between sites with like neighbours, and to about 0.03 electron. A positive imbalance makes Vzz more positive, but uneven p orbitals, which aren't counted, often outweigh it.", "At Fe1 and Fe2, a coarser mesh of k-points may change the gradient by up to a quarter, or by 0.04 × 10²¹ V/m² where it is small.", "Where the asymmetry is near 1, Vzz's sign and axis say little."]}, "run_times": {"this_property": ["r²SCAN single point with electric field gradients, 2 runs (9 atoms, spin-polarised): 48 s (2,187 k-points) and 70 s (3,993 k-points) on 16 vCPUs (AMD EPYC).", "r²SCAN single point (9 atoms, 768 k-points, spin-polarised): 96 s on 4 vCPUs (AMD EPYC).", "Together these used 38 vCPU-minutes."]}}